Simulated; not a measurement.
{"formula": "Zr5C4N", "space_group": "Immm", "property": "optical response and colour of a metal", "method": {"name": "r²SCAN", "program": "dft", "known_error": "In our tests on 21 metals, its reflectance near 633 nm missed the measured one by 4 percentage points in the median, but by 19 to 28 in copper, TiN and AuAl₂, and in an earlier test by 38 in VN."}, "notes": ["The spectrum is that of independent particles, without local fields or spin–orbit coupling. The free electrons' damping isn't calculated, but taken as 0.1 eV. The transitions between bands are smeared by 0.1 eV, and their lifetimes, which would smooth peaks and dips, are left out.", "A reflectance is a flat surface's at normal incidence, and the colour is that of its mirror reflection in daylight. They and ε are means over polarisations. The film is free-standing and has that mean ε, and the sunlight is AM1.5G. The sphere is far smaller than the wavelength, and a value for a range is a mean over photon energy.", "The lowest plasmon is taken as the first energy at which ε₁ rises through zero with an ε₂ under 2, or under 5 if that zero is sharp. The strongest peak of energy loss can lie far higher. Over 8 eV ε₁ often grazes zero, so the plasmon can be many eV wide, and another zero could have counted. Its energy hasn't been tested against measurement."], "values": {"unscreened_plasma_energy_of_free_electrons_eV": 4.26, "least_unscreened_plasma_energy_over_polarisations_eV": 3.71, "polarisation_of_plasmon_and_onset": "along b", "lowest_plasmon_eV": 16.0, "interband_onset_eV": null, "reflectance_percent": {"450 nm": 38, "550 nm": 38, "633 nm": 39, "650 nm": 39}, "permittivity_at_633_nm": {"ε1": 6.9, "ε2": 12}, "interband_ε2": {"0.5 eV": 16, "0.75 eV": 7.8, "1 eV": 9.4, "1.25 eV": 9.5, "1.5 eV": 9.5, "2 eV": 11, "3 eV": 10, "5 eV": 11}, "colour_CIELAB": {"L*": 68, "a*": 1, "b*": 1, "C*": 1}, "sunlight_absorbed_by_an_opaque_piece_percent": 57, "daylight_through_a_10_nm_film_percent": 37, "width_of_hyperbolic_range_eV": 0.0, "absorption_of_a_small_sphere_in_water_um2_per_um3": {"400 to 700 nm": 13, "700 to 1350 nm": 9.0}, "mean_interband_ε2_from_800_to_2500_nm": 9.7}, "structure": {"cell": {"a": 3.317, "b": 4.683, "c": 16.587}, "sites": [["Zr", "2a", 0, 0, 0], ["Zr", "4i", 0, 0, 0.2], ["Zr", "4i", 0, 0, 0.3988], ["C", "4j", 0.5, 0, 0.0987], ["C", "4j", 0.5, 0, 0.302], ["N", "2d", 0.5, 0, 0.5]], "relaxed_in": "r²SCAN", "starting_structure": "a calculated one from the Alexandria database"}, "ground_state": {"method": "r²SCAN", "program": "dft", "energy_above_hull_meV_per_atom": 0, "magnetic_order": "none"}, "notes_on_the_results": {"notes": ["The free electrons' plasma energy is 4.26 eV (4.3 along a, 4.7 along b and 3.7 along c). The plasmon is given for light polarised along b, where the crystal conducts best. That polarisation's ε₁ first rises through zero at 1.13 eV, but with an ε₂ of 10 that is too damped to count as a plasmon. The lowest zero that is sharp, or has little loss, is the plasmon at 16.00 eV.", "Up to 8 eV, the mean ε₂ of the transitions between bands has a local peak of 12 at 4.8 eV. For light polarised along b, the ε₂ of the transitions between bands is already over 1 at 0.3 eV, the lowest energy that is looked at, so no onset is given. A clear window, in which it stays under 1 just above the plasmon, is looked for only where the plasmon lies under 5 eV.", "At 633 nm, depending on the polarisation, it reflects 39% along a, 37% along b and 41% along c, a contrast of 3 points by the unrounded values.", "The absorption of a small sphere of it in water has no strong, clear peak between 0.5 and 5 eV, but rises to 39 μm² per μm³ by 5 eV. The sphere's plasmon needs ε₁ near −3.5 and a small ε₂.", "From 7.23 eV to 7.60 eV, ε₁ is negative for one polarisation and positive for another, and that is the widest of several such stretches. But to count as hyperbolic it has to be larger in size than ε₂ in both, and no such range is 0.05 eV wide. Within that stretch it comes nearest at 7.33 eV, where ε is −0.43 + 7.2i along a, 0.43 + 6.9i along b and −0.12 + 7.7i along c."]}, "run_times": {"this_property": ["r²SCAN single point with independent-particle optics (10 atoms, 480 k-points, 67 empty bands): 65 min on 4 vCPUs (AMD EPYC)."]}}